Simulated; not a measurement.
{"formula": "Na5AuP2", "space_group": "P6_3/mmc", "property": "lattice thermal conductivity", "of": {"temperature_K": 300}, "method": {"name": "harmonic phonons by finite displacements in r²SCAN", "program": "Our DFT code for the forces and phonopy 4.13 for the interpolation, with our own scripts for the force constants and sums", "known_error": "In our tests of r²SCAN, 11 of 136 crystals with a measured structure had an imaginary mode, and in 7 crystals whose lowest mode was at 20i to 73i cm⁻¹, VASP's lay within 9 cm⁻¹ of it."}, "notes": ["The values leave out spin–orbit coupling."], "values": {"conductivity_W_per_m_K": null}, "structure": {"cell": {"a": 4.98, "c": 17.349}, "sites": [["Na", "2c", "1/3", "2/3", 0.25], ["Na", "4e", 0, 0, 0.1374], ["Na", "4f", "1/3", "2/3", 0.051], ["Au", "2d", "1/3", "2/3", 0.75], ["P", "4f", "1/3", "2/3", 0.6139]], "relaxed_in": "r²SCAN", "starting_structure": "a calculated one, made by putting other elements into a structure from the Materials Project or the Crystallography Open Database and relaxing it with the learned potential PET-OMat"}, "ground_state": {"method": "r²SCAN", "program": "our DFT code", "energy_above_hull_meV_per_atom": 0, "magnetic_order": "none"}, "notes_on_the_results": {"notes": ["No conductivity was calculated, since the Boltzmann equation needs every phonon to be real.", "There are imaginary modes at 4 of the 4 wavevectors that were calculated. The lowest calculated mode is 29i cm⁻¹ at M. It has 75% of its kinetic energy on Na and 17% on Au, and moves the atoms mostly along c. Na moves furthest. So the crystal would distort at 0 K, unless zero-point motion prevents it. Heat can make such a structure stable, which harmonic phonons can't show. The interpolation between the waves goes down to 42i cm⁻¹, which may be its own error.", "The remaining notes are on the crystal's structure and ground state.", "At its size, the gap in r²SCAN is typically 20 to 40% too narrow, by our tests, and can be under half the real one."]}, "run_times": {"this_property": ["Our DFT code, r²SCAN single point, 31 runs: from 8 s (16 atoms, 400 k-points) to 3.7 min (32 atoms, 200 k-points) on 16 vCPUs, summing to 40 min.", "Our DFT code, r²SCAN DFPT permittivity and Born charges with their ground state (16 atoms, 98 k-points, 243-point k-mesh for the density and further k-points of its own for the field's response): 90 s on 16 vCPUs (Intel Xeon).", "phonopy, phonon spectrum and thermal properties from given force constants (16 atoms): 3 s on 4 vCPUs (AMD EPYC).", "phonopy, phonon density of states from given force constants (16 atoms): 2 s on 4 vCPUs (AMD EPYC).", "Together these used 11 vCPU-hours."]}}